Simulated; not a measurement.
{"material": "amorphous Hf₀.₆La₀.₄O₁.₁N₀.₄₇ on GaN", "family": "amorphous insulators on GaN and silicon carbide", "design": {"channel": "GaN", "host": "Hf", "guest": "La", "share": 0.4, "nitrogen": 0.3}, "what": "one periodic stack of amorphous Hf₀.₆La₀.₄O₁.₁N₀.₄₇ and GaN(0001), with two interfaces", "formula": "Ga120Hf24La16H18N142O48", "method": "Quenched from the melt with the learned potential PET-MAD, and partly relaxed in r²SCAN with the channel's inner planes held. The barriers use this stack's line-up, HSE06 edges for the channel, and dielectric-dependent PBE0 edges for the vibrating glass. The channel is two mirrored halves, whose backs are capped with hydrogen and face each other across a gap.", "check_against_measurements": {"summary": "Barriers for holes were compared with 18 photoemission values from three groups, mostly of simple oxides on GaN. A change of insulator within one group's values was 0.63 eV off, against 1.03 eV for predicting no change, but among the metal oxides alone it was hardly better than predicting no change. Barriers for electrons failed the same check (1.6 eV off, no better than no change), and oxynitrides, the interface's own dipole and the other properties are unchecked.", "properties": {"barrier for holes": {"bar": "missed, with an error in a change of 0.63 eV, where 0.5 was allowed and predicting no change gives 1.03", "least_change_taken_as_resolved": "0.65 eV"}}, "failed": {"barrier for electrons": "an error in a change of 1.63 eV, against a bar of 0.50 and 1.60 for predicting no change"}}, "known_limit": "Against 12 measured cases on GaN and SiC, ten of this method's conduction edges were within about 0.8 eV, as often high as low. MgO's was about 3 eV too low, and that of an oxide of Al and Ti 1.5 eV too high. So a change in the barrier for electrons between insulators was no better than predicting none.", "caveats": ["By our own rule, a cell is partly crystallised if its cations' strongest Bragg peak is over half a perfect crystal's. Glassy ones have 0.15 to 0.4 of it, and some lie between.", "The hybrid's gaps of these glasses can miss those of real films by about 2 eV either way. Silica's is 9.9 eV against a measured 8.9 (Afanas'ev and Stesmans, 2000), and MgO's barriers on GaN are 2.3 eV for holes and 0.1 for electrons, against a measured 1.2 and 2.8 (Supardan and colleagues, 2019)."], "against_photoemission": "This very pair wasn't compared. In the check's HfO₂ on GaN, the barrier for holes is 0.31 eV above the median of 2 series of measurements (whose values span 1.3 eV). Nitrogen moves the valence edge, and this design may miss by another amount.", "quench_ps": 13.8, "partly_crystallised": false, "strongest_bragg_peak_of_the_cations": 0.337, "barriers_ev": {"electrons": 1.548, "holes": -0.65}, "r2scan_gap_at_one_k_point_ev": 1.321, "largest_force_left_ev_angstrom": 0.098, "structure_from_learned_potential": {"lattice_angstrom": [[9.567, 5.524, 0.0], [-9.567, 5.524, 0.0], [0.0, 0.0, 47.233]], "sites_fractional": [["Ga", 0.9965, 0.4945, 0.5938], ["Ga", 0.1631, 0.8289, 0.5938], ["Ga", 0.0011, 0.9974, 0.5982], ["Ga", 0.1647, 0.3304, 0.5967], ["Ga", 0.3345, 0.6642, 0.5846], ["Ga", 0.3319, 0.1675, 0.5938], ["Ga", 0.5017, 0.5016, 0.5975], ["Ga", 0.6696, 0.8373, 0.5924], ["Ga", 0.4956, 0.996, 0.5945], ["Ga", 0.6635, 0.3322, 0.5856], ["Ga", 0.8332, 0.6689, 0.5946], ["Ga", 0.8335, 0.1658, 0.5977], ["N", 0.1649, 0.6624, 0.5799], ["N", 0.3309, 0.9977, 0.581], ["N", 0.1647, 0.1647, 0.5813], ["N", 0.3338, 0.4959, 0.5808], ["N", 0.5005, 0.8346, 0.5794], ["N", 0.4985, 0.3365, 0.5799], ["N", 0.6651, 0.6662, 0.5809], ["N", 0.8372, 0.0031, 0.5813], ["N", 0.6649, 0.1637, 0.5813], ["N", 0.8322, 0.5012, 0.5805], ["N", 0.9989, 0.8327, 0.5806], ["N", 0.9979, 0.3292, 0.581], ["Ga", 0.1645, 0.6664, 0.5378], ["Ga", 0.3328, 0.9999, 0.5393], ["Ga", 0.1651, 0.1655, 0.5399], ["Ga", 0.3331, 0.496, 0.5386], ["Ga", 0.5023, 0.8355, 0.5375], ["Ga", 0.4976, 0.3339, 0.5381], ["Ga", 0.6662, 0.666, 0.5395], ["Ga", 0.8358, 0.0015, 0.5398], ["Ga", 0.6676, 0.1643, 0.5386], ["Ga", 0.8351, 0.5026, 0.5381], ["Ga", 0.9996, 0.8346, 0.5394], ["Ga", 0.9999, 0.3318, 0.5398], ["N", 0.0, 0.5, 0.5255], ["N", 0.1667, 0.8333, 0.5255], ["N", 0.0, 0.0, 0.5255], ["N", 0.1667, 0.3333, 0.5255], ["N", 0.3333, 0.6667, 0.5255], ["N", 0.3333, 0.1667, 0.5255], ["N", 0.5, 0.5, 0.5255], ["N", 0.6667, 0.8333, 0.5255], ["N", 0.5, 0.0, 0.5255], ["N", 0.6667, 0.3333, 0.5255], ["N", 0.8333, 0.6667, 0.5255], ["N", 0.8333, 0.1667, 0.5255], ["Ga", 0.0, 0.5, 0.484], ["Ga", 0.1667, 0.8333, 0.484], ["Ga", 0.0, 0.0, 0.484], ["Ga", 0.1667, 0.3333, 0.484], ["Ga", 0.3333, 0.6667, 0.484], ["Ga", 0.3333, 0.1667, 0.484], ["Ga", 0.5, 0.5, 0.484], ["Ga", 0.6667, 0.8333, 0.484], ["Ga", 0.5, 0.0, 0.484], ["Ga", 0.6667, 0.3333, 0.484], ["Ga", 0.8333, 0.6667, 0.484], ["Ga", 0.8333, 0.1667, 0.484], ["N", 0.1667, 0.6667, 0.4705], ["N", 0.3333, 1.0, 0.4705], ["N", 0.1667, 0.1667, 0.4705], ["N", 0.3333, 0.5, 0.4705], ["N", 0.5, 0.8333, 0.4705], ["N", 0.5, 0.3333, 0.4705], ["N", 0.6667, 0.6667, 0.4705], ["N", 0.8333, 1.0, 0.4705], ["N", 0.6667, 0.1667, 0.4705], ["N", 0.8333, 0.5, 0.4705], ["N", 0.0, 0.8333, 0.4705], ["N", 1.0, 0.3333, 0.4705], ["Ga", 0.1667, 0.6667, 0.4291], ["Ga", 0.3333, 1.0, 0.4291], ["Ga", 0.1667, 0.1667, 0.4291], ["Ga", 0.3333, 0.5, 0.4291], ["Ga", 0.5, 0.8333, 0.4291], ["Ga", 0.5, 0.3333, 0.4291], ["Ga", 0.6667, 0.6667, 0.4291], ["Ga", 0.8333, 1.0, 0.4291], ["Ga", 0.6667, 0.1667, 0.4291], ["Ga", 0.8333, 0.5, 0.4291], ["Ga", 0.0, 0.8333, 0.4291], ["Ga", 1.0, 0.3333, 0.4291], ["N", 0.0, 0.5, 0.4155], ["N", 0.1667, 0.8333, 0.4155], ["N", 0.0, 0.0, 0.4155], ["N", 0.1667, 0.3333, 0.4155], ["N", 0.3333, 0.6667, 0.4155], ["N", 0.3333, 0.1667, 0.4155], ["N", 0.5, 0.5, 0.4155], ["N", 0.6667, 0.8333, 0.4155], ["N", 0.5, 0.0, 0.4155], ["N", 0.6667, 0.3333, 0.4155], ["N", 0.8333, 0.6667, 0.4155], ["N", 0.8333, 0.1667, 0.4155], ["Ga", 0.0, 0.5, 0.3741], ["Ga", 0.1667, 0.8333, 0.3741], ["Ga", 0.0, 0.0, 0.3741], ["Ga", 0.1667, 0.3333, 0.3741], ["Ga", 0.3333, 0.6667, 0.3741], ["Ga", 0.3333, 0.1667, 0.3741], ["Ga", 0.5, 0.5, 0.3741], ["Ga", 0.6667, 0.8333, 0.3741], ["Ga", 0.5, 0.0, 0.3741], ["Ga", 0.6667, 0.3333, 0.3741], ["Ga", 0.8333, 0.6667, 0.3741], ["Ga", 0.8333, 0.1667, 0.3741], ["N", 0.1667, 0.6667, 0.3605], ["N", 0.3333, 1.0, 0.3605], ["N", 0.1667, 0.1667, 0.3605], ["N", 0.3333, 0.5, 0.3605], ["N", 0.5, 0.8333, 0.3605], ["N", 0.5, 0.3333, 0.3605], ["N", 0.6667, 0.6667, 0.3605], ["N", 0.8333, 1.0, 0.3605], ["N", 0.6667, 0.1667, 0.3605], ["N", 0.8333, 0.5, 0.3605], ["N", 0.0, 0.8333, 0.3605], ["N", 1.0, 0.3333, 0.3605], ["H", 0.3333, 1.0, 0.3389], ["H", 0.1667, 0.1667, 0.3389], ["H", 0.3333, 0.5, 0.3389], ["H", 0.5, 0.8333, 0.3389], ["H", 0.6667, 0.6667, 0.3389], ["H", 0.6667, 0.1667, 0.3389], ["H", 0.8333, 0.5, 0.3389], ["H", 0.0, 0.8333, 0.3389], ["H", 1.0, 0.3333, 0.3389], ["Ga", 0.0011, 0.4978, 0.0099], ["Ga", 0.1646, 0.8279, 0.996], ["Ga", 0.0011, 0.0004, 0.9984], ["Ga", 0.1613, 0.3289, 0.9966], ["Ga", 0.3358, 0.6632, 0.0046], ["Ga", 0.3352, 0.1648, 0.9982], ["Ga", 0.4982, 0.4985, 0.9999], ["Ga", 0.6667, 0.8355, 0.0], ["Ga", 0.4952, 0.9929, 0.0024], ["Ga", 0.6725, 0.3359, 0.9986], ["Ga", 0.8325, 0.671, 0.9977], ["Ga", 0.8296, 0.1603, 0.0014], ["N", 0.1676, 0.6672, 0.0147], ["N", 0.3275, 0.9944, 0.0131], ["N", 0.1682, 0.168, 0.0122], ["N", 0.3284, 0.4901, 0.0138], ["N", 0.5018, 0.8309, 0.0157], ["N", 0.504, 0.3338, 0.0119], ["N", 0.665, 0.6654, 0.0131], ["N", 0.835, 0.997, 0.0142], ["N", 0.6641, 0.1652, 0.0134], ["N", 0.8353, 0.5044, 0.0137], ["N", 0.0017, 0.8332, 0.0118], ["N", 0.9981, 0.3285, 0.0142], ["Ga", 0.1688, 0.6702, 0.0564], ["Ga", 0.3316, 0.9993, 0.0544], ["Ga", 0.167, 0.1667, 0.0539], ["Ga", 0.3325, 0.497, 0.0551], ["Ga", 0.5017, 0.8339, 0.0562], ["Ga", 0.5, 0.3329, 0.0541], ["Ga", 0.6666, 0.6667, 0.0545], ["Ga", 0.8339, 0.9986, 0.0551], ["Ga", 0.6663, 0.1668, 0.0549], ["Ga", 0.8307, 0.5009, 0.0558], ["Ga", 0.0007, 0.8337, 0.0537], ["Ga", 0.0006, 0.3301, 0.0561], ["N", 0.0, 0.5, 0.0685], ["N", 0.1667, 0.8333, 0.0685], ["N", 0.0, 0.0, 0.0685], ["N", 0.1667, 0.3333, 0.0685], ["N", 0.3333, 0.6667, 0.0685], ["N", 0.3333, 0.1667, 0.0685], ["N", 0.5, 0.5, 0.0685], ["N", 0.6667, 0.8333, 0.0685], ["N", 0.5, 0.0, 0.0685], ["N", 0.6667, 0.3333, 0.0685], ["N", 0.8333, 0.6667, 0.0685], ["N", 0.8333, 0.1667, 0.0685], ["Ga", 0.0, 0.5, 0.11], ["Ga", 0.1667, 0.8333, 0.11], ["Ga", 0.0, 0.0, 0.11], ["Ga", 0.1667, 0.3333, 0.11], ["Ga", 0.3333, 0.6667, 0.11], ["Ga", 0.3333, 0.1667, 0.11], ["Ga", 0.5, 0.5, 0.11], ["Ga", 0.6667, 0.8333, 0.11], ["Ga", 0.5, 0.0, 0.11], ["Ga", 0.6667, 0.3333, 0.11], ["Ga", 0.8333, 0.6667, 0.11], ["Ga", 0.8333, 0.1667, 0.11], ["N", 0.1667, 0.6667, 0.1235], ["N", 0.3333, 1.0, 0.1235], ["N", 0.1667, 0.1667, 0.1235], ["N", 0.3333, 0.5, 0.1235], ["N", 0.5, 0.8333, 0.1235], ["N", 0.5, 0.3333, 0.1235], ["N", 0.6667, 0.6667, 0.1235], ["N", 0.8333, 1.0, 0.1235], ["N", 0.6667, 0.1667, 0.1235], ["N", 0.8333, 0.5, 0.1235], ["N", 0.0, 0.8333, 0.1235], ["N", 1.0, 0.3333, 0.1235], ["Ga", 0.1667, 0.6667, 0.165], ["Ga", 0.3333, 1.0, 0.165], ["Ga", 0.1667, 0.1667, 0.165], ["Ga", 0.3333, 0.5, 0.165], ["Ga", 0.5, 0.8333, 0.165], ["Ga", 0.5, 0.3333, 0.165], ["Ga", 0.6667, 0.6667, 0.165], ["Ga", 0.8333, 1.0, 0.165], ["Ga", 0.6667, 0.1667, 0.165], ["Ga", 0.8333, 0.5, 0.165], ["Ga", 0.0, 0.8333, 0.165], ["Ga", 1.0, 0.3333, 0.165], ["N", 0.0, 0.5, 0.1785], ["N", 0.1667, 0.8333, 0.1785], ["N", 0.0, 0.0, 0.1785], ["N", 0.1667, 0.3333, 0.1785], ["N", 0.3333, 0.6667, 0.1785], ["N", 0.3333, 0.1667, 0.1785], ["N", 0.5, 0.5, 0.1785], ["N", 0.6667, 0.8333, 0.1785], ["N", 0.5, 0.0, 0.1785], ["N", 0.6667, 0.3333, 0.1785], ["N", 0.8333, 0.6667, 0.1785], ["N", 0.8333, 0.1667, 0.1785], ["Ga", 0.0, 0.5, 0.2199], ["Ga", 0.1667, 0.8333, 0.2199], ["Ga", 0.0, 0.0, 0.2199], ["Ga", 0.1667, 0.3333, 0.2199], ["Ga", 0.3333, 0.6667, 0.2199], ["Ga", 0.3333, 0.1667, 0.2199], ["Ga", 0.5, 0.5, 0.2199], ["Ga", 0.6667, 0.8333, 0.2199], ["Ga", 0.5, 0.0, 0.2199], ["Ga", 0.6667, 0.3333, 0.2199], ["Ga", 0.8333, 0.6667, 0.2199], ["Ga", 0.8333, 0.1667, 0.2199], ["N", 0.1667, 0.6667, 0.2335], ["N", 0.3333, 1.0, 0.2335], ["N", 0.1667, 0.1667, 0.2335], ["N", 0.3333, 0.5, 0.2335], ["N", 0.5, 0.8333, 0.2335], ["N", 0.5, 0.3333, 0.2335], ["N", 0.6667, 0.6667, 0.2335], ["N", 0.8333, 1.0, 0.2335], ["N", 0.6667, 0.1667, 0.2335], ["N", 0.8333, 0.5, 0.2335], ["N", 0.0, 0.8333, 0.2335], ["N", 1.0, 0.3333, 0.2335], ["H", 0.3333, 1.0, 0.2551], ["H", 0.1667, 0.1667, 0.2551], ["H", 0.3333, 0.5, 0.2551], ["H", 0.5, 0.8333, 0.2551], ["H", 0.6667, 0.6667, 0.2551], ["H", 0.6667, 0.1667, 0.2551], ["H", 0.8333, 0.5, 0.2551], ["H", 0.0, 0.8333, 0.2551], ["H", 1.0, 0.3333, 0.2551], ["N", 0.3178, 0.6548, 0.9109], ["N", 0.3536, 0.0518, 0.8069], ["Hf", 0.6595, 0.0038, 0.661], ["O", 0.6227, 0.2268, 0.8922], ["La", 0.8172, 0.3679, 0.6659], ["N", 0.938, 0.0642, 0.7653], ["O", 0.7253, 0.3798, 0.8422], ["O", 0.9815, 0.487, 0.6321], ["O", 0.881, 0.5307, 0.7506], ["O", 0.037, 0.0736, 0.9009], ["La", 0.3464, 0.631, 0.8152], ["Hf", 0.6422, 0.6346, 0.7826], ["O", 0.4562, 0.5936, 0.7712], ["N", 0.7684, 0.1195, 0.8028], ["La", 0.6083, 0.4253, 0.8761], ["O", 0.1591, 0.6886, 0.8213], ["O", 0.4775, 0.7783, 0.8524], ["La", 0.594, 0.2447, 0.8048], ["N", 0.5067, 0.5125, 0.6376], ["Hf", 0.6251, 0.9353, 0.8243], ["O", 0.0129, 0.0215, 0.9592], ["N", 0.1256, 0.837, 0.7755], ["Hf", 0.1649, 0.8951, 0.8196], ["O", 0.3372, 0.0088, 0.731], ["O", 0.1411, 0.7887, 0.6317], ["O", 0.8291, 0.6807, 0.6342], ["Hf", 0.0035, 0.1559, 0.6564], ["O", 0.8402, 0.0527, 0.6881], ["N", 0.1336, 0.2157, 0.6924], ["Hf", 0.9772, 0.1611, 0.9365], ["O", 0.657, 0.8426, 0.6316], ["Hf", 0.0389, 0.3, 0.7201], ["La", 0.8006, 0.2403, 0.8645], ["O", 0.8249, 0.0273, 0.8497], ["Hf", 0.7999, 0.8874, 0.7128], ["O", 0.3356, 0.6561, 0.9662], ["N", 0.4603, 0.4918, 0.8488], ["La", 0.2437, 0.301, 0.8605], ["Hf", 0.6657, 0.6816, 0.9415], ["O", 0.2816, 0.7504, 0.7468], ["La", 0.9084, 0.8993, 0.8673], ["O", 0.0179, 0.3955, 0.6864], ["Hf", 0.8562, 0.6266, 0.7175], ["O", 0.3959, 0.9725, 0.9114], ["O", 0.3446, 0.1568, 0.9599], ["Hf", 0.6651, 0.6932, 0.6535], ["O", 0.5699, 0.1101, 0.7624], ["O", 0.4887, 0.9807, 0.6337], ["O", 0.3707, 0.1949, 0.6318], ["Hf", 0.3386, 0.3603, 0.6614], ["O", 0.3286, 0.7623, 0.6895], ["O", 0.6178, 0.7979, 0.6855], ["N", 0.1972, 0.8981, 0.8646], ["La", 0.424, 0.6728, 0.7228], ["Hf", 0.3598, 0.9424, 0.7704], ["Hf", 0.7483, 0.0808, 0.7595], ["O", 0.5751, 0.4308, 0.785], ["O", 0.3356, 0.2379, 0.7403], ["Hf", 0.9789, 0.8927, 0.7636], ["N", 0.1357, 0.3369, 0.9556], ["N", 0.5973, 0.1341, 0.6807], ["O", 0.6541, 0.9, 0.7379], ["La", 0.1454, 0.6596, 0.8729], ["O", 0.4052, 0.2394, 0.6855], ["O", 0.7266, 0.3534, 0.961], ["Hf", 0.4083, 0.045, 0.8714], ["N", 0.7812, 0.7295, 0.7498], ["La", 0.2939, 0.3404, 0.7744], ["O", 0.6496, 0.6862, 0.8981], ["Hf", 0.3114, 0.4993, 0.9388], ["O", 0.2317, 0.5151, 0.8583], ["N", 0.0204, 0.9302, 0.7222], ["O", 0.1273, 0.2778, 0.815], ["La", 0.559, 0.2448, 0.7232], ["Hf", 0.2119, 0.1023, 0.7096], ["La", 0.1919, 0.0143, 0.9305], ["O", 0.8157, 0.7459, 0.686], ["N", 0.0063, 0.9492, 0.8206], ["Hf", 0.4475, 0.6206, 0.879], ["O", 0.4909, 0.5219, 0.9593], ["Hf", 0.4086, 0.0818, 0.6595], ["O", 0.3449, 0.5122, 0.6851], ["La", 0.6449, 0.1491, 0.936], ["O", 0.671, 0.7802, 0.8117], ["N", 0.1684, 0.4332, 0.7492], ["La", 0.1876, 0.5757, 0.6586], ["La", 0.0723, 0.5847, 0.7713], ["O", 0.3666, 0.4337, 0.904], ["O", 0.3889, 0.2112, 0.8727], ["N", 0.1609, 0.7943, 0.9553], ["Hf", 0.2118, 0.8194, 0.7096], ["O", 0.8284, 0.1422, 0.9631], ["N", 0.1715, 0.3336, 0.6365], ["La", 0.9343, 0.5511, 0.9418], ["O", 0.4901, 0.9606, 0.9642], ["O", 0.9254, 0.552, 0.8953], ["Hf", 0.3403, 0.8077, 0.9405], ["O", 0.8442, 0.2419, 0.7345], ["O", 0.6692, 0.8351, 0.9609], ["Hf", 0.9513, 0.0988, 0.8083], ["O", 0.5703, 0.0623, 0.8471], ["N", 0.2202, 0.9609, 0.6789], ["O", 0.7143, 0.4526, 0.6997], ["N", 0.0245, 0.6739, 0.6918], ["O", 0.4677, 0.8636, 0.7955], ["N", 0.0079, 0.9899, 0.6388], ["Hf", 0.0239, 0.8236, 0.6583], ["N", 0.8209, 0.1569, 0.638], ["O", 0.8626, 0.2048, 0.9088], ["N", 0.8197, 0.6617, 0.9576]]}, "structure_after_r2scan": {"lattice_angstrom": [[9.567, 5.524, 0.0], [-9.567, 5.524, 0.0], [0.0, 0.0, 47.233]], "sites_fractional": [["Ga", 0.9961, 0.4943, 0.5947], ["Ga", 0.1624, 0.829, 0.5944], ["Ga", 0.0017, 0.999, 0.5987], ["Ga", 0.1664, 0.3319, 0.597], ["Ga", 0.3353, 0.6653, 0.5854], ["Ga", 0.3327, 0.1676, 0.594], ["Ga", 0.5037, 0.5021, 0.5974], ["Ga", 0.67, 0.8371, 0.5929], ["Ga", 0.496, 0.997, 0.5951], ["Ga", 0.6639, 0.3329, 0.5866], ["Ga", 0.8335, 0.671, 0.5951], ["Ga", 0.834, 0.1659, 0.5984], ["N", 0.165, 0.6624, 0.5802], ["N", 0.3309, 0.9973, 0.5811], ["N", 0.1661, 0.1659, 0.5813], ["N", 0.3353, 0.4975, 0.5807], ["N", 0.5011, 0.8356, 0.5796], ["N", 0.499, 0.3362, 0.5796], ["N", 0.6662, 0.6675, 0.5805], ["N", 0.837, 0.0032, 0.5813], ["N", 0.6652, 0.1644, 0.5814], ["N", 0.8327, 0.5024, 0.5807], ["N", 0.9994, 0.8339, 0.5807], ["N", 0.9986, 0.3301, 0.5812], ["Ga", 0.1644, 0.6663, 0.5384], ["Ga", 0.3327, 0.9998, 0.5397], ["Ga", 0.1651, 0.1657, 0.5403], ["Ga", 0.3331, 0.4962, 0.539], ["Ga", 0.5024, 0.8357, 0.5381], ["Ga", 0.4979, 0.334, 0.5385], ["Ga", 0.6665, 0.6664, 0.5396], ["Ga", 0.8359, 0.0016, 0.5403], ["Ga", 0.6676, 0.1646, 0.5391], ["Ga", 0.8351, 0.5028, 0.5387], ["Ga", 0.9995, 0.8348, 0.5398], ["Ga", 0.9998, 0.3318, 0.5403], ["N", 0.0, 0.5, 0.5255], ["N", 0.1667, 0.8333, 0.5255], ["N", 0.0, 0.0, 0.5255], ["N", 0.1667, 0.3333, 0.5255], ["N", 0.3333, 0.6667, 0.5255], ["N", 0.3333, 0.1667, 0.5255], ["N", 0.5, 0.5, 0.5255], ["N", 0.6667, 0.8333, 0.5255], ["N", 0.5, 0.0, 0.5255], ["N", 0.6667, 0.3333, 0.5255], ["N", 0.8333, 0.6667, 0.5255], ["N", 0.8333, 0.1667, 0.5255], ["Ga", 0.0, 0.5, 0.484], ["Ga", 0.1667, 0.8333, 0.484], ["Ga", 0.0, 0.0, 0.484], ["Ga", 0.1667, 0.3333, 0.484], ["Ga", 0.3333, 0.6667, 0.484], ["Ga", 0.3333, 0.1667, 0.484], ["Ga", 0.5, 0.5, 0.484], ["Ga", 0.6667, 0.8333, 0.484], ["Ga", 0.5, 0.0, 0.484], ["Ga", 0.6667, 0.3333, 0.484], ["Ga", 0.8333, 0.6667, 0.484], ["Ga", 0.8333, 0.1667, 0.484], ["N", 0.1667, 0.6667, 0.4705], ["N", 0.3333, 1.0, 0.4705], ["N", 0.1667, 0.1667, 0.4705], ["N", 0.3333, 0.5, 0.4705], ["N", 0.5, 0.8333, 0.4705], ["N", 0.5, 0.3333, 0.4705], ["N", 0.6667, 0.6667, 0.4705], ["N", 0.8333, 1.0, 0.4705], ["N", 0.6667, 0.1667, 0.4705], ["N", 0.8333, 0.5, 0.4705], ["N", 0.0, 0.8333, 0.4705], ["N", 1.0, 0.3333, 0.4705], ["Ga", 0.1667, 0.6667, 0.4291], ["Ga", 0.3333, 1.0, 0.4291], ["Ga", 0.1667, 0.1667, 0.4291], ["Ga", 0.3333, 0.5, 0.4291], ["Ga", 0.5, 0.8333, 0.4291], ["Ga", 0.5, 0.3333, 0.4291], ["Ga", 0.6667, 0.6667, 0.4291], ["Ga", 0.8333, 1.0, 0.4291], ["Ga", 0.6667, 0.1667, 0.4291], ["Ga", 0.8333, 0.5, 0.4291], ["Ga", 0.0, 0.8333, 0.4291], ["Ga", 1.0, 0.3333, 0.4291], ["N", 0.0, 0.5, 0.4155], ["N", 0.1667, 0.8333, 0.4155], ["N", 0.0, 0.0, 0.4155], ["N", 0.1667, 0.3333, 0.4155], ["N", 0.3333, 0.6667, 0.4155], ["N", 0.3333, 0.1667, 0.4155], ["N", 0.5, 0.5, 0.4155], ["N", 0.6667, 0.8333, 0.4155], ["N", 0.5, 0.0, 0.4155], ["N", 0.6667, 0.3333, 0.4155], ["N", 0.8333, 0.6667, 0.4155], ["N", 0.8333, 0.1667, 0.4155], ["Ga", 0.0, 0.5, 0.3741], ["Ga", 0.1667, 0.8333, 0.3741], ["Ga", 0.0, 0.0, 0.3741], ["Ga", 0.1667, 0.3333, 0.3741], ["Ga", 0.3333, 0.6667, 0.3741], ["Ga", 0.3333, 0.1667, 0.3741], ["Ga", 0.5, 0.5, 0.3741], ["Ga", 0.6667, 0.8333, 0.3741], ["Ga", 0.5, 0.0, 0.3741], ["Ga", 0.6667, 0.3333, 0.3741], ["Ga", 0.8333, 0.6667, 0.3741], ["Ga", 0.8333, 0.1667, 0.3741], ["N", 0.1667, 0.6667, 0.3605], ["N", 0.3333, 1.0, 0.3605], ["N", 0.1667, 0.1667, 0.3605], ["N", 0.3333, 0.5, 0.3605], ["N", 0.5, 0.8333, 0.3605], ["N", 0.5, 0.3333, 0.3605], ["N", 0.6667, 0.6667, 0.3605], ["N", 0.8333, 1.0, 0.3605], ["N", 0.6667, 0.1667, 0.3605], ["N", 0.8333, 0.5, 0.3605], ["N", 0.0, 0.8333, 0.3605], ["N", 1.0, 0.3333, 0.3605], ["H", 0.3333, 1.0, 0.3389], ["H", 0.1667, 0.1667, 0.3389], ["H", 0.3333, 0.5, 0.3389], ["H", 0.5, 0.8333, 0.3389], ["H", 0.6667, 0.6667, 0.3389], ["H", 0.6667, 0.1667, 0.3389], ["H", 0.8333, 0.5, 0.3389], ["H", 0.0, 0.8333, 0.3389], ["H", 1.0, 0.3333, 0.3389], ["Ga", 0.0011, 0.4995, 0.0094], ["Ga", 0.1652, 0.8307, 0.9955], ["Ga", 0.0013, 0.0038, 0.998], ["Ga", 0.1626, 0.3327, 0.9966], ["Ga", 0.3366, 0.6667, 0.0039], ["Ga", 0.3359, 0.1673, 0.9979], ["Ga", 0.499, 0.5014, 0.9996], ["Ga", 0.6672, 0.8376, 0.9996], ["Ga", 0.4966, 0.9962, 0.0016], ["Ga", 0.6734, 0.3389, 0.9986], ["Ga", 0.8337, 0.6733, 0.9972], ["Ga", 0.8292, 0.162, 0.0007], ["N", 0.1679, 0.669, 0.0144], ["N", 0.3289, 0.9969, 0.0129], ["N", 0.1691, 0.1708, 0.0121], ["N", 0.3297, 0.4941, 0.0137], ["N", 0.5028, 0.8342, 0.0153], ["N", 0.5044, 0.3364, 0.0119], ["N", 0.6658, 0.6678, 0.0131], ["N", 0.8351, 0.9994, 0.0139], ["N", 0.6648, 0.1677, 0.0133], ["N", 0.8361, 0.5068, 0.0138], ["N", 0.0025, 0.8365, 0.0117], ["N", 0.9978, 0.3299, 0.014], ["Ga", 0.1688, 0.6703, 0.056], ["Ga", 0.3318, 0.9995, 0.0541], ["Ga", 0.1671, 0.1671, 0.0536], ["Ga", 0.3326, 0.4975, 0.0548], ["Ga", 0.5019, 0.8345, 0.0558], ["Ga", 0.5, 0.3333, 0.0539], ["Ga", 0.6666, 0.667, 0.0543], ["Ga", 0.8339, 0.999, 0.0548], ["Ga", 0.6662, 0.1669, 0.0547], ["Ga", 0.8309, 0.5013, 0.0555], ["Ga", 0.0008, 0.8342, 0.0534], ["Ga", 0.0003, 0.3302, 0.0557], ["N", 0.0, 0.5, 0.0685], ["N", 0.1667, 0.8333, 0.0685], ["N", 0.0, 0.0, 0.0685], ["N", 0.1667, 0.3333, 0.0685], ["N", 0.3333, 0.6667, 0.0685], ["N", 0.3333, 0.1667, 0.0685], ["N", 0.5, 0.5, 0.0685], ["N", 0.6667, 0.8333, 0.0685], ["N", 0.5, 0.0, 0.0685], ["N", 0.6667, 0.3333, 0.0685], ["N", 0.8333, 0.6667, 0.0685], ["N", 0.8333, 0.1667, 0.0685], ["Ga", 0.0, 0.5, 0.11], ["Ga", 0.1667, 0.8333, 0.11], ["Ga", 0.0, 0.0, 0.11], ["Ga", 0.1667, 0.3333, 0.11], ["Ga", 0.3333, 0.6667, 0.11], ["Ga", 0.3333, 0.1667, 0.11], ["Ga", 0.5, 0.5, 0.11], ["Ga", 0.6667, 0.8333, 0.11], ["Ga", 0.5, 0.0, 0.11], ["Ga", 0.6667, 0.3333, 0.11], ["Ga", 0.8333, 0.6667, 0.11], ["Ga", 0.8333, 0.1667, 0.11], ["N", 0.1667, 0.6667, 0.1235], ["N", 0.3333, 1.0, 0.1235], ["N", 0.1667, 0.1667, 0.1235], ["N", 0.3333, 0.5, 0.1235], ["N", 0.5, 0.8333, 0.1235], ["N", 0.5, 0.3333, 0.1235], ["N", 0.6667, 0.6667, 0.1235], ["N", 0.8333, 1.0, 0.1235], ["N", 0.6667, 0.1667, 0.1235], ["N", 0.8333, 0.5, 0.1235], ["N", 0.0, 0.8333, 0.1235], ["N", 1.0, 0.3333, 0.1235], ["Ga", 0.1667, 0.6667, 0.165], ["Ga", 0.3333, 1.0, 0.165], ["Ga", 0.1667, 0.1667, 0.165], ["Ga", 0.3333, 0.5, 0.165], ["Ga", 0.5, 0.8333, 0.165], ["Ga", 0.5, 0.3333, 0.165], ["Ga", 0.6667, 0.6667, 0.165], ["Ga", 0.8333, 1.0, 0.165], ["Ga", 0.6667, 0.1667, 0.165], ["Ga", 0.8333, 0.5, 0.165], ["Ga", 0.0, 0.8333, 0.165], ["Ga", 1.0, 0.3333, 0.165], ["N", 0.0, 0.5, 0.1785], ["N", 0.1667, 0.8333, 0.1785], ["N", 0.0, 0.0, 0.1785], ["N", 0.1667, 0.3333, 0.1785], ["N", 0.3333, 0.6667, 0.1785], ["N", 0.3333, 0.1667, 0.1785], ["N", 0.5, 0.5, 0.1785], ["N", 0.6667, 0.8333, 0.1785], ["N", 0.5, 0.0, 0.1785], ["N", 0.6667, 0.3333, 0.1785], ["N", 0.8333, 0.6667, 0.1785], ["N", 0.8333, 0.1667, 0.1785], ["Ga", 0.0, 0.5, 0.2199], ["Ga", 0.1667, 0.8333, 0.2199], ["Ga", 0.0, 0.0, 0.2199], ["Ga", 0.1667, 0.3333, 0.2199], ["Ga", 0.3333, 0.6667, 0.2199], ["Ga", 0.3333, 0.1667, 0.2199], ["Ga", 0.5, 0.5, 0.2199], ["Ga", 0.6667, 0.8333, 0.2199], ["Ga", 0.5, 0.0, 0.2199], ["Ga", 0.6667, 0.3333, 0.2199], ["Ga", 0.8333, 0.6667, 0.2199], ["Ga", 0.8333, 0.1667, 0.2199], ["N", 0.1667, 0.6667, 0.2335], ["N", 0.3333, 1.0, 0.2335], ["N", 0.1667, 0.1667, 0.2335], ["N", 0.3333, 0.5, 0.2335], ["N", 0.5, 0.8333, 0.2335], ["N", 0.5, 0.3333, 0.2335], ["N", 0.6667, 0.6667, 0.2335], ["N", 0.8333, 1.0, 0.2335], ["N", 0.6667, 0.1667, 0.2335], ["N", 0.8333, 0.5, 0.2335], ["N", 0.0, 0.8333, 0.2335], ["N", 1.0, 0.3333, 0.2335], ["H", 0.3333, 1.0, 0.2551], ["H", 0.1667, 0.1667, 0.2551], ["H", 0.3333, 0.5, 0.2551], ["H", 0.5, 0.8333, 0.2551], ["H", 0.6667, 0.6667, 0.2551], ["H", 0.6667, 0.1667, 0.2551], ["H", 0.8333, 0.5, 0.2551], ["H", 0.0, 0.8333, 0.2551], ["H", 1.0, 0.3333, 0.2551], ["N", 0.3179, 0.6632, 0.9108], ["N", 0.3582, 0.0546, 0.8061], ["Hf", 0.6604, 0.0039, 0.6623], ["O", 0.6207, 0.2387, 0.8915], ["La", 0.8177, 0.3655, 0.668], ["N", 0.9427, 0.0812, 0.7616], ["O", 0.7402, 0.3972, 0.8412], ["O", 0.9776, 0.4861, 0.6327], ["O", 0.8836, 0.5371, 0.7511], ["O", 0.0489, 0.0948, 0.9012], ["La", 0.358, 0.6394, 0.8155], ["Hf", 0.6486, 0.6413, 0.783], ["O", 0.4648, 0.6025, 0.7707], ["N", 0.7706, 0.1272, 0.802], ["La", 0.6188, 0.4455, 0.8734], ["O", 0.166, 0.7008, 0.8214], ["O", 0.4802, 0.7912, 0.8533], ["La", 0.5944, 0.2484, 0.805], ["N", 0.5139, 0.5109, 0.6369], ["Hf", 0.6326, 0.9434, 0.8246], ["O", 0.0129, 0.0302, 0.9591], ["N", 0.1305, 0.8397, 0.7739], ["Hf", 0.1682, 0.9003, 0.8174], ["O", 0.3417, 0.0135, 0.7304], ["O", 0.1366, 0.7894, 0.6319], ["O", 0.8289, 0.69, 0.634], ["Hf", 0.0076, 0.1632, 0.6572], ["O", 0.8463, 0.0629, 0.6893], ["N", 0.1408, 0.2206, 0.6923], ["Hf", 0.9808, 0.1735, 0.9361], ["O", 0.654, 0.8383, 0.6317], ["Hf", 0.0352, 0.2906, 0.7218], ["La", 0.805, 0.252, 0.864], ["O", 0.8405, 0.0408, 0.8479], ["Hf", 0.8054, 0.896, 0.714], ["O", 0.3389, 0.6658, 0.9657], ["N", 0.4622, 0.5128, 0.847], ["La", 0.2442, 0.3131, 0.8603], ["Hf", 0.6663, 0.683, 0.9413], ["O", 0.2897, 0.7559, 0.7465], ["La", 0.9385, 0.9187, 0.8646], ["O", 0.0181, 0.386, 0.6867], ["Hf", 0.8605, 0.6334, 0.7182], ["O", 0.3873, 0.9767, 0.9094], ["O", 0.3459, 0.1609, 0.9596], ["Hf", 0.664, 0.6932, 0.6547], ["O", 0.5714, 0.1189, 0.7622], ["O", 0.49, 0.9817, 0.634], ["O", 0.3761, 0.1953, 0.6315], ["Hf", 0.3448, 0.3639, 0.6618], ["O", 0.3298, 0.7649, 0.689], ["O", 0.624, 0.8079, 0.6858], ["N", 0.1886, 0.9201, 0.8633], ["La", 0.4307, 0.6797, 0.7231], ["Hf", 0.3674, 0.9469, 0.7697], ["Hf", 0.7468, 0.0897, 0.7585], ["O", 0.5775, 0.436, 0.7845], ["O", 0.3396, 0.2415, 0.7407], ["Hf", 0.9852, 0.9011, 0.7642], ["N", 0.1379, 0.3467, 0.956], ["N", 0.5999, 0.1353, 0.6812], ["O", 0.6539, 0.9061, 0.7378], ["La", 0.1527, 0.6766, 0.872], ["O", 0.4088, 0.2415, 0.6854], ["O", 0.7277, 0.3581, 0.9612], ["Hf", 0.4108, 0.0605, 0.8693], ["N", 0.7857, 0.74, 0.75], ["La", 0.3029, 0.3513, 0.7742], ["O", 0.6474, 0.685, 0.8982], ["Hf", 0.3132, 0.5072, 0.9386], ["O", 0.2299, 0.5231, 0.8587], ["N", 0.0249, 0.934, 0.7224], ["O", 0.1333, 0.286, 0.8142], ["La", 0.5609, 0.2554, 0.7241], ["Hf", 0.215, 0.1046, 0.71], ["La", 0.1887, 0.019, 0.9304], ["O", 0.8215, 0.7548, 0.6863], ["N", 0.0085, 0.9562, 0.8143], ["Hf", 0.4499, 0.632, 0.8793], ["O", 0.4912, 0.5258, 0.9595], ["Hf", 0.4116, 0.0841, 0.6602], ["O", 0.3641, 0.5222, 0.6843], ["La", 0.6455, 0.1606, 0.9351], ["O", 0.671, 0.7847, 0.8121], ["N", 0.1711, 0.4359, 0.7483], ["La", 0.1839, 0.5737, 0.6604], ["La", 0.0772, 0.5861, 0.771], ["O", 0.3652, 0.4404, 0.9037], ["O", 0.4057, 0.233, 0.8648], ["N", 0.1614, 0.7995, 0.955], ["Hf", 0.2152, 0.8224, 0.71], ["O", 0.8274, 0.1462, 0.9624], ["N", 0.1769, 0.3397, 0.6367], ["La", 0.9378, 0.557, 0.9401], ["O", 0.4937, 0.9701, 0.9632], ["O", 0.9301, 0.5741, 0.8943], ["Hf", 0.3421, 0.817, 0.9397], ["O", 0.8402, 0.2527, 0.7338], ["O", 0.6692, 0.8357, 0.9607], ["Hf", 0.9565, 0.1116, 0.8057], ["O", 0.5749, 0.0717, 0.8471], ["N", 0.2217, 0.9629, 0.679], ["O", 0.7152, 0.4629, 0.6998], ["N", 0.0279, 0.6762, 0.692], ["O", 0.4773, 0.8735, 0.7955], ["N", 0.0108, 0.9969, 0.6389], ["Hf", 0.0246, 0.8283, 0.6594], ["N", 0.8211, 0.1569, 0.6383], ["O", 0.8727, 0.2299, 0.9091], ["N", 0.8206, 0.6648, 0.9573]]}, "definitions": "The barrier for holes is the channel's valence edge less the insulator's, and that for electrons is the insulator's conduction edge less the channel's. By our own rule, the glass's valence edge passes over one filled level for every 20 anions, which in oxides usually puts it 0.2 to 0.7 eV under the highest, and with nitrogen can put it further. Its conduction edge passes over up to as many empty levels that are spread over fewer than ten atoms.", "run_times": ["r²SCAN and HSE06 on the channel's crystal (4 atoms): 11 s on 16 vCPUs (Intel Xeon).", "melt, quench and vibrations of the glass with PET-MAD, 6 runs (98 atoms): 682 to 764 s each on 4 vCPUs (Intel Xeon).", "r²SCAN relaxation of the glass in the DFT code, 6 runs (98 atoms): 229 to 526 s each on 16 vCPUs (Intel Xeon).", "levels of the glass in the DFT code, once with HSE06 and twice with dielectric-dependent PBE0, 6 runs (98 atoms): 646 to 1,041 s each on 16 vCPUs (Intel Xeon).", "melt and quench of the insulator on the channel with PET-MAD, 10 runs (278 atoms): 1,190 to 1,556 s each on 16 vCPUs (AMD EPYC).", "r²SCAN relaxation of the stack in the DFT code, 10 runs (368 atoms): 629 to 1,324 s each on 16 vCPUs (AMD EPYC, Intel Xeon)."]}